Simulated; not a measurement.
{"formula": "SrO", "space_group": "P6_3/mmc", "property": "band gap under pressure", "method": {"name": "r²SCAN, from cells of slightly less and more volume with the shape and atoms relaxed, at 0 K", "program": "dft", "known_error": "In our tests of r²SCAN on nine mostly stiff crystals without moments, the gap's dE/d ln V was on average 1.0 eV from the measured one and its dE/dP 7 meV per GPa, though a soft crystal's error per GPa can be many times that."}, "notes": ["The remaining notes are on the crystal's structure and ground state.", "The gap in r²SCAN is typically 20 to 30% too narrow, by our tests."], "structure": {"cell": {"a": 4.27, "c": 5.145}, "sites": [["Sr", "2c", "1/3", "2/3", 0.25], ["O", "2d", "1/3", "2/3", 0.75]], "relaxed_in": "r²SCAN", "starting_structure": "a calculated one from the Open Quantum Materials Database"}, "values": {"gap_slope_with_pressure_meV_per_GPa": 45.1, "gap_slope_with_log_volume_eV": -3.39, "least_direct_gap_slope_with_log_volume_eV": -3.39, "hydrostatic_bulk_modulus_GPa": 75.1}, "measured": ["Measured on SrO (Fm-3m): bulk modulus 89 GPa.", "Measured on SrO (Fm-3m): bulk modulus 91.3 GPa (powder).", "Measured on SrO (Fm-3m): bulk modulus 87.3 GPa (298 K, adiabatic)."], "ground_state": {"method": "r²SCAN", "program": "dft", "energy_above_hull_meV_per_atom": 86, "band_gap_eV": 3.03, "magnetic_order": "none"}, "notes_on_the_results": {"notes": ["With 2% less and more volume (steps of 0.02 in ln V), and the shape and atoms relaxed, the pressure changes by +1.57 and −1.44 GPa, which is a bulk modulus of 75.1 GPa. Each 1% of volume changes a by 0.36% and c by 0.28%.", "The r²SCAN gap changes by +68 meV when squeezed and by −67 meV when stretched, so dE/d ln V is −3.39 eV and dE/dP is 45.1 meV per GPa.", "The gap stays direct, so the least direct gap has nearly the same slope.", "The remaining notes are on the crystal's structure and ground state.", "The crystal lies 86 meV per atom above another structure of this formula, a measured one (COD 7200689) in space group Fm-3m."]}, "run_times": {"this_property": ["r²SCAN relaxation in a fixed cell, 5 runs (4 atoms, 567 k-points, 1 step): 7 to 9 s each on 4 vCPUs (AMD EPYC), summing to 38 s.", "r²SCAN single point with band energies, 3 runs (4 atoms, 135 k-points, bands at 52 k-points): 6 s each on 4 vCPUs (AMD EPYC), summing to 18 s.", "Together these used 3.7 vCPU-minutes."]}}